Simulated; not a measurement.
{"formula": "LaAuSb2", "space_group": "P4/nmm", "property": "relaxed structure and ground state", "method": {"name": "BEEF-vdW", "program": "VASP 6.6.1", "in_general": "The crystal is relaxed with density functional theory in VASP, a plane-wave PAW code, using BEEF-vdW, a nonlocal van der Waals functional that was trained on molecules, solids and surfaces, with spin. DFT starts from a learned potential's guess (PET-MAD or PET-OMat) where that lies near the starting structure, and from the starting structure too where the guess goes far. A few collinear magnetic orders are tried wherever a moment survives, and the relaxation keeps the starting symmetry unless such an order lowers it. All this is at 0 K, for perfectly ordered crystals, without zero-point energy, spin–orbit coupling or a Hubbard U. VASP gives the energies, forces and stresses, and our own optimiser moves the atoms and the cell, with the stress corrected for the finite cutoff."}, "structure": {"origin_choice": 2, "cell": {"a": 4.524, "c": 10.613}, "sites": [["La", "2c", 0.25, 0.25, 0.2516], ["Au", "2a", 0.75, 0.25, 0], ["Sb", "2b", 0.75, 0.25, 0.5], ["Sb", "2c", 0.25, 0.25, 0.8244]], "relaxed_in": "BEEF-vdW", "starting_structure": "a measured one from the Crystallography Open Database", "before_relaxation": {"space_group": "P4/nmm", "origin_choice": 2, "cell": {"a": 4.436, "c": 10.432}, "sites": [["La", "2c", 0.25, 0.25, 0.2468], ["Au", "2a", 0.75, 0.25, 0], ["Sb", "2b", 0.75, 0.25, 0.5], ["Sb", "2c", 0.25, 0.25, 0.8306]]}}, "values": {"volume_Å3_per_atom": 27.15, "density_g_per_cm3": 8.86, "formation_energy_eV_per_atom": -0.749, "band_gap_eV": 0.0, "magnetic_order": "none"}, "measured": ["Measured at an unlisted temperature: a = 4.436 Å and c = 10.432 Å (Journal of Alloys and Compounds 245, 5, 1996; COD 1510213). The relaxed volume is 5.8% larger. In the measured cell, the relaxed fractional coordinates put every atom within 0.07 Å of its measured place."], "notes_on_the_results": {"notes": ["Relaxed LaAuSb₂: space group P4/nmm, 8 atoms in the primitive cell, 27.15 Å³ per atom, 8.86 g/cm³", "Neighbours: La has 8 Sb (4 at 3.30 and 4 at 3.47 Å) and 4 Au at 3.50 Å [distorted cuboctahedron]. Au has 4 Sb at 2.93 Å, 4 Au at 3.20 Å and 4 La at 3.50 Å. Sb1 has 4 Sb at 3.20 Å and 4 La at 3.47 Å. Sb2 has 4 Au at 2.93 Å and 4 La at 3.30 Å.", "Formation energy: −0.749 eV per atom, from double hcp La (space group P6_3/mmc), fcc Au (space group Fm-3m) and rhombohedral Sb (space group R-3m).", "Magnetism: no moments. No lower state came from starting with parallel spins.", "Band gap (BEEF-vdW): none, so it is a metal. The density of states at the Fermi level, averaged over about 0.1 eV, is 0.34 per eV per atom."]}, "run_times": {"this_calculation": ["VASP, BEEF-vdW single point, 4 runs (8 atoms): from 51 s (100 k-points, light settings) to 2.5 min (32 k-points, spin-polarised, light settings) on 16 vCPUs, summing to 7.2 min.", "The learned potential PET-OMat, finite-difference Hessian to precondition DFT's relaxation, 2 runs (8 atoms): 10 to 13 s each on 4 vCPUs (AMD EPYC).", "VASP, BEEF-vdW relaxation, 2 runs (8 atoms, 4 steps): 5.4 min (100 k-points) and 8.6 min (216 k-points) on 16 vCPUs (Intel Xeon).", "VASP, BEEF-vdW single point with band energies (8 atoms, 196 k-points, bands at 78 k-points): 4.9 min on 16 vCPUs (AMD EPYC).", "Together these used 7.0 vCPU-hours."]}}